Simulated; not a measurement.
{"material": "amorphous SiO₂/largely crystalline HfO₂ with an oxide layer of 50% Pr and 50% Ti, at 3.6×10¹⁴ cations/cm²", "family": "thinner and thicker dipole layers between amorphous silica and largely crystalline hafnia", "design": {"dopant": "Pr", "codopant": "Ti", "share": 50, "cations": 4}, "added_cations_1e14_per_cm2": {"Pr": 1.81, "Ti": 1.81}, "method": "Learned potentials made this structure. NEP89 quenched the two films, and PET-MAD relaxed them, and then, with every mass set to 25 u, melted the middle of the stack at 5000 K, held it at 3200 K for 4.5 ps, cooled it to 1400 K in 9 ps and then to 100 K, and relaxed it. r²SCAN in our DFT code at 500 eV (PAW, Γ point, dipole correction) then relaxed it for up to 12 steps, towards 0.12 eV/Å. Atoms tagged 0 stayed where the potentials put them, and those tagged 2 moved as one body. The undoped stacks' and crystalline oxides' values were calculated beforehand in our DFT code, with the same PAW files. A threshold shift is the vacuum step of a blank, which is the same stack with a layer of HfO₂, less this stack's. The learned potential is poor for open 4f shells, so it melted La in place of Pr, and only the DFT relaxation tells the two apart. There Pr is trivalent, with its 4f electrons held in the core, so their levels are left out of the gap. The blank's layer has as many cations as this one. What HSE06 adds to the blank is taken from a blank with eight. No cell was tested for whether bonds still join the silica to the hafnia.", "check_against_measurements": "At this dose the method failed its check. With La, Al and Y, mean shifts from the blank were 0.165 V off, where predicting no shift gives 0.166, though the three came out in the measured order. From the stack with no layer, which wasn't the check's zero, they were 0.05 V off. The measured values were interpolated or scaled from other doses, and the other elements and quantities are unchecked at this one. No measured shift was compared for Pr. Measured with Ti alone, in other stacks: about +0.25 V for 1 nm of its oxide (Maeng et al., Applied Physics Letters 96, 082905, 2010).", "limits": "There is no silicon channel, gate metal or fixed charge, and the layer was put at the interface by hand. The potentials have no explicit long-range electrostatics. PET-MAD's energies favour large dipoles more than r²SCAN's do, so it probably exaggerates differences between layers. The slab's free faces can set its gap. The melt's height is fixed by an assumed volume for each oxide, which the added thickness mostly repeats.", "note": "This is one small glass. Its step scatters from glass to glass by 0.6 to 1.2 V, depending on the layer, so only the mean of many is a prediction. A state's shares are as our DFT code divides it among the atoms, and another division would give other shares.", "caution": "Some of these results are doubtful; see the notes after them.", "zero_of_the_shifts": "The blank only adds HfO₂ to HfO₂, which should shift nothing, yet its vacuum step lies 0.21 ± 0.05 V from that of the stack with no layer, for an unknown cause. So the zero of these shifts is unsure by about that much, and those from the blank were mostly more negative than the measured ones.", "threshold_shift_of_all_cells_V": {"mean": -0.266, "standard_error": 0.067, "cells": 128, "mean_from_the_stack_with_no_layer": -0.053}, "r2SCAN": {"vacuum_step_hafnia_less_silica_eV": -1.758, "slab_gap_eV": 2.989, "highest_filled_state_shares": {"Si": 0.01, "O": 0.95, "Hf": 0.02, "Ti": 0.0, "Pr": 0.02}, "lowest_empty_state_shares": {"Si": 0.0, "O": 0.19, "Hf": 0.05, "Ti": 0.76, "Pr": 0.0}, "threshold_shift_V": 0.046, "largest_force_left_eV_per_angstrom": 0.07, "dopants": {"Pr": {"effective_coordination_number": 5.36, "oxygen_bond_angstrom": 2.397, "share_of_its_oxygens_on_Si": 0.44, "share_of_its_oxygens_on_Hf": 0.56}, "Ti": {"effective_coordination_number": 4.47, "oxygen_bond_angstrom": 1.884, "share_of_its_oxygens_on_Si": 0.33, "share_of_its_oxygens_on_Hf": 0.56}}, "Si_O_Si_bridges": 41, "oxygens_on_one_Si": 14, "O_O_bonds": 0}, "structure_from_the_learned_potentials": {"cell_angstrom": [10.5, 10.5, 28.0], "elements": "Si O Si O O O O Si Si Si O Si Si O O O O O Si O O O Si Si O O Si O O Si Si O Si O O O O O Si O O Si O O O O O Si Si O O O O Si Si O O O O O O Si Si O O O O Si O Si O O O Hf Hf O Hf Hf O Hf Hf O O O O O O O O O Hf Hf Hf O O O O O O O Hf Hf Hf Hf O O O O Hf O O O Hf O O Hf O O O O O Hf O O O O O Hf O O O O Hf O Hf Hf Hf Hf O O O O O Hf O O Ti O Pr O Pr O O O Ti", "tags": "11111001000011011001110101010110000100111000010100101100000111001011101122211121121121111122211112121112121211111212221211212212111211111211122111111111111", "positions_angstrom": [[6.549, 6.62, 9.762], [6.578, 4.267, 15.543], [1.945, 4.329, 10.551], [2.649, 8.819, 14.797], [6.914, 0.19, 9.251], [4.228, 0.771, 5.981], [3.615, 0.023, 8.336], [10.108, 5.876, 10.008], [8.544, 1.323, 6.097], [1.654, 8.799, 6.601], [7.317, 7.693, 6.078], [6.32, 3.353, 6.133], [5.046, 3.998, 15.013], [7.17, 2.961, 10.032], [10.498, 6.438, 8.522], [9.58, 7.134, 10.84], [9.032, 4.703, 9.765], [3.289, 8.769, 6.432], [4.272, 9.977, 6.951], [7.128, 7.907, 10.544], [0.881, 6.877, 14.147], [7.887, 6.867, 12.939], [1.027, 1.058, 5.812], [5.8, 2.881, 9.176], [3.034, 5.487, 7.998], [4.979, 1.706, 9.936], [7.544, 6.204, 6.721], [4.334, 5.485, 14.925], [8.376, 9.32, 7.961], [1.369, 8.407, 13.883], [7.908, 4.168, 10.805], [3.107, 3.1, 7.107], [0.102, 6.146, 6.943], [7.594, 2.522, 5.548], [7.888, 10.376, 5.681], [8.552, 3.67, 12.199], [9.104, 5.886, 6.414], [1.35, 9.315, 8.143], [1.976, 1.553, 11.51], [9.171, 0.478, 10.342], [0.662, 5.161, 11.04], [2.081, 4.222, 7.642], [1.308, 1.248, 7.418], [0.946, 4.78, 6.635], [2.177, 1.953, 5.034], [3.06, 0.708, 12.381], [8.712, 1.345, 7.741], [5.76, 0.332, 10.351], [7.343, 9.203, 6.681], [6.665, 4.953, 6.141], [8.702, 9.212, 12.119], [1.139, 9.95, 5.554], [4.668, 9.695, 10.696], [4.034, 5.542, 9.267], [8.544, 0.18, 8.865], [5.803, 9.532, 7.073], [6.145, 2.661, 7.612], [0.892, 7.412, 6.293], [7.179, 6.339, 8.3], [5.086, 2.911, 13.871], [1.501, 3.76, 9.076], [8.353, 0.224, 11.782], [2.012, 0.276, 8.529], [4.918, 3.121, 5.296], [3.113, 5.44, 10.574], [10.025, 1.533, 5.452], [1.75, 0.799, 10.05], [8.327, 7.708, 11.675], [4.962, 4.236, 9.206], [3.613, 2.255, 5.807], [4.968, 6.837, 9.45], [6.723, 0.521, 11.714], [2.039, 9.657, 21.117], [9.045, 7.986, 22.247], [0.306, 5.549, 20.639], [3.839, 0.728, 15.772], [9.098, 2.626, 20.021], [7.212, 0.381, 17.796], [9.054, 4.56, 21.144], [3.342, 5.383, 16.816], [5.586, 7.573, 18.287], [7.296, 6.741, 22.375], [1.872, 2.046, 17.905], [7.317, 1.127, 19.793], [5.543, 1.594, 21.821], [0.122, 9.368, 14.285], [7.489, 6.17, 18.651], [4.077, 3.452, 16.312], [0.117, 8.927, 19.03], [1.805, 9.796, 17.437], [3.786, 0.258, 21.654], [7.287, 0.258, 21.666], [5.542, 7.994, 22.241], [3.782, 8.511, 18.434], [3.817, 3.639, 19.522], [7.449, 1.064, 15.967], [7.422, 9.306, 14.683], [3.798, 9.18, 22.957], [8.663, 1.014, 13.198], [9.046, 1.59, 21.837], [9.817, 2.766, 13.482], [9.068, 10.285, 15.08], [3.601, 9.336, 16.417], [3.806, 5.552, 20.637], [5.881, 2.571, 17.994], [2.045, 1.594, 21.819], [5.376, 5.653, 17.544], [2.034, 7.087, 20.44], [7.021, 4.358, 17.476], [3.843, 1.232, 19.761], [0.243, 6.359, 18.708], [5.262, 0.085, 17.658], [2.062, 2.644, 20.011], [5.556, 4.566, 21.134], [8.995, 4.199, 17.231], [0.285, 0.256, 21.664], [5.536, 7.086, 20.435], [3.795, 6.739, 22.378], [2.014, 8.559, 12.365], [0.291, 9.176, 22.966], [2.035, 7.002, 16.638], [3.97, 1.746, 17.487], [7.285, 9.179, 22.966], [3.234, 6.023, 18.726], [2.055, 4.564, 21.136], [0.296, 6.735, 22.384], [7.358, 3.688, 19.582], [7.31, 5.55, 20.637], [0.306, 3.618, 19.571], [9.284, 9.868, 17.127], [10.253, 4.216, 14.83], [5.544, 9.659, 21.105], [0.02, 3.025, 16.809], [7.241, 8.807, 18.363], [0.274, 5.989, 15.759], [9.048, 7.682, 18.338], [5.546, 2.7, 20.104], [2.042, 7.989, 22.246], [10.123, 1.692, 15.323], [5.202, 8.083, 16.348], [0.434, 1.008, 19.847], [9.048, 7.083, 20.439], [9.039, 9.653, 21.12], [1.862, 7.767, 18.535], [4.915, 9.159, 13.388], [1.48, 4.507, 16.698], [3.61, 9.474, 12.212], [0.625, 1.846, 12.362], [6.235, 7.346, 14.348], [6.822, 5.399, 10.822], [5.858, 0.796, 14.198], [9.268, 7.056, 16.473], [2.527, 3.068, 11.34], [9.412, 1.71, 18.102], [0.283, 0.056, 18.147]]}, "structure_after_r2SCAN": {"cell_angstrom": [10.5, 10.5, 28.0], "elements": "Si O Si O O O O Si Si Si O Si Si O O O O O Si O O O Si Si O O Si O O Si Si O Si O O O O O Si O O Si O O O O O Si Si O O O O Si Si O O O O O O Si Si O O O O Si O Si O O O Hf Hf O Hf Hf O Hf Hf O O O O O O O O O Hf Hf Hf O O O O O O O Hf Hf Hf Hf O O O O Hf O O O Hf O O Hf O O O O O Hf O O O O O Hf O O O O Hf O Hf Hf Hf Hf O O O O O Hf O O Ti O Pr O Pr O O O Ti", "tags": "11111001000011011001110101010110000100111000010100101100000111001011101122211121121121111122211112121112121211111212221211212212111211111211122111111111111", "positions_angstrom": [[6.534, 6.637, 9.744], [6.776, 4.358, 15.206], [1.953, 4.362, 10.551], [2.659, 9.001, 14.295], [6.914, 0.176, 9.266], [4.228, 0.771, 5.981], [3.615, 0.023, 8.336], [10.124, 5.924, 10.017], [8.544, 1.323, 6.097], [1.654, 8.799, 6.601], [7.317, 7.693, 6.078], [6.32, 3.353, 6.133], [5.253, 4.093, 14.642], [7.175, 3.003, 10.013], [10.498, 6.438, 8.522], [9.672, 7.25, 10.796], [8.996, 4.8, 9.795], [3.289, 8.769, 6.432], [4.272, 9.977, 6.951], [7.16, 7.912, 10.506], [0.94, 6.93, 13.892], [8.005, 6.853, 12.86], [1.027, 1.058, 5.812], [5.797, 2.906, 9.171], [3.034, 5.487, 7.998], [4.981, 1.72, 9.918], [7.544, 6.204, 6.721], [4.577, 5.587, 14.48], [8.376, 9.32, 7.961], [1.314, 8.46, 13.534], [7.868, 4.226, 10.802], [3.107, 3.1, 7.107], [0.102, 6.146, 6.943], [7.594, 2.522, 5.548], [7.888, 10.376, 5.681], [8.518, 3.736, 12.186], [9.104, 5.886, 6.414], [1.35, 9.315, 8.143], [1.995, 1.599, 11.459], [9.193, 0.501, 10.316], [0.655, 5.17, 11.048], [2.081, 4.222, 7.642], [1.308, 1.248, 7.418], [0.946, 4.78, 6.635], [2.177, 1.953, 5.034], [3.049, 0.747, 12.357], [8.712, 1.345, 7.741], [5.741, 0.343, 10.344], [7.343, 9.203, 6.681], [6.665, 4.953, 6.141], [8.63, 9.26, 12.104], [1.139, 9.95, 5.554], [4.664, 9.721, 10.755], [4.031, 5.567, 9.262], [8.544, 0.18, 8.865], [5.803, 9.532, 7.073], [6.145, 2.661, 7.612], [0.892, 7.412, 6.293], [7.179, 6.339, 8.3], [5.266, 2.978, 13.539], [1.504, 3.778, 9.083], [8.344, 0.273, 11.719], [2.012, 0.276, 8.529], [4.918, 3.121, 5.296], [3.107, 5.488, 10.57], [10.025, 1.533, 5.452], [1.76, 0.836, 10.024], [8.38, 7.741, 11.614], [4.949, 4.255, 9.201], [3.613, 2.255, 5.807], [4.96, 6.869, 9.424], [6.717, 0.576, 11.693], [2.169, 9.752, 20.757], [9.175, 8.081, 21.887], [0.436, 5.644, 20.279], [3.678, 0.905, 15.392], [9.23, 2.727, 19.667], [7.192, 0.454, 17.422], [9.184, 4.655, 20.784], [3.603, 5.691, 16.364], [5.491, 7.641, 17.995], [7.426, 6.836, 22.015], [2.034, 2.237, 17.578], [7.436, 1.161, 19.417], [5.673, 1.688, 21.461], [0.1, 9.408, 14.014], [7.676, 6.217, 18.321], [4.256, 3.634, 15.952], [0.186, 9.045, 18.722], [1.773, 9.947, 17.024], [3.916, 0.353, 21.294], [7.417, 0.352, 21.306], [5.672, 8.089, 21.881], [3.802, 8.816, 18.151], [3.943, 3.772, 19.169], [7.597, 1.283, 15.692], [7.436, 9.383, 14.753], [3.928, 9.275, 22.597], [8.682, 1.081, 13.102], [9.176, 1.685, 21.477], [9.858, 2.849, 13.37], [9.115, 10.377, 14.874], [3.535, 9.456, 16.037], [3.936, 5.647, 20.277], [6.004, 2.553, 17.647], [2.175, 1.689, 21.459], [5.598, 5.678, 17.214], [2.164, 7.182, 20.08], [7.22, 4.413, 17.136], [3.985, 1.338, 19.394], [0.394, 6.471, 18.351], [5.295, 0.111, 16.949], [2.205, 2.756, 19.669], [5.686, 4.661, 20.774], [9.212, 4.356, 16.925], [0.415, 0.351, 21.304], [5.666, 7.181, 20.075], [3.925, 6.834, 22.018], [1.936, 8.623, 12.017], [0.421, 9.271, 22.606], [2.14, 7.26, 16.32], [4.028, 1.92, 17.043], [7.415, 9.274, 22.606], [3.58, 6.317, 18.345], [2.185, 4.659, 20.776], [0.426, 6.83, 22.024], [7.474, 3.749, 19.233], [7.441, 5.645, 20.277], [0.446, 3.723, 19.227], [9.23, 9.981, 16.942], [10.471, 4.29, 14.631], [5.674, 9.754, 20.745], [0.27, 3.18, 16.528], [7.169, 8.85, 17.995], [0.4, 6.113, 15.57], [9.054, 7.83, 18.023], [5.653, 2.781, 19.736], [2.172, 8.084, 21.886], [10.282, 1.753, 15.147], [4.822, 7.816, 16.067], [0.586, 1.115, 19.5], [9.178, 7.178, 20.079], [9.169, 9.748, 20.76], [1.925, 7.953, 18.226], [4.991, 9.236, 13.394], [1.755, 4.72, 16.4], [3.553, 9.503, 12.256], [0.602, 1.898, 12.225], [6.29, 7.452, 14.168], [6.75, 5.424, 10.821], [5.892, 0.852, 14.072], [9.388, 7.235, 16.194], [2.57, 3.108, 11.328], [9.599, 1.866, 17.785], [0.29, 0.18, 17.832]]}, "notes_on_the_results": {"known_limit": "Where our DFT code holds a lanthanide's 4f shell in the core, it uses pslibrary's PAW files with an added f projector. That projector was set by agreement with VASP, so a repeat in VASP isn't wholly independent. "}, "run_times": ["melt and quench of 2 cells with the learned potential PET-MAD, 64 runs (155 atoms): 2,982 to 7,378 s each on 4 vCPUs (AMD EPYC, Intel Xeon).", "r²SCAN relaxation in our DFT code, 128 runs (155 atoms): 131 to 1,157 s each on 16 vCPUs (AMD EPYC, Intel Xeon).", "HSE06 single point in our DFT code, 4 runs (155 atoms): 582 to 663 s each on 16 vCPUs (AMD EPYC)."]}